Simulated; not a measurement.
{"formula": "Ca2YGa6", "space_group": "P6/mmm", "property": "electric field gradients and quadrupole couplings", "method": {"name": "r²SCAN", "program": "dft", "known_error": "In our tests on 74 crystals, 83 quadrupole couplings of various elements lay typically 10% from the measured ones, and within 25% four times in five, though small ones can be far off."}, "notes": ["The gradients are for atoms at rest. Vzz is the tensor's principal value of largest size. A coupling is the size of eQVzz/h, for the isotope's tabulated quadrupole moment Q (Stone, IAEA, INDC(NDS)-0833, 2021)."], "caution": "Some of these results are doubtful; see the notes after them.", "structure": {"cell": {"a": 7.297, "c": 4.311}, "sites": [["Ca", "2c", "1/3", "2/3", 0], ["Y", "1a", 0, 0, 0], ["Ga", "6k", 0.3314, 0, 0.5]], "relaxed_in": "r²SCAN", "starting_structure": "a calculated one from the Alexandria database"}, "values": {"sites": {"Ca": {"Vzz_1e21_V_per_m2": 0.35, "asymmetry": 0.0, "isotope": "43Ca", "quadrupole_coupling_size_MHz": 0.341, "highest_NQR_line_MHz": 0.073}, "Y": {"Vzz_1e21_V_per_m2": 0.91, "asymmetry": 0.0}, "Ga": {"Vzz_1e21_V_per_m2": 3.15, "asymmetry": 0.2, "Vzz_axis": "along c", "isotope": "69Ga", "quadrupole_coupling_size_MHz": 13.0, "highest_NQR_line_MHz": 6.55}}}, "ground_state": {"method": "r²SCAN", "program": "dft", "energy_above_hull_meV_per_atom": 23, "magnetic_order": "none"}, "notes_on_the_results": {"notes": ["By Löwdin's projections, Ga's p orbital along the axis of Vzz holds 0.87 electrons, and the two across it 0.80 each on average. These counts move charge from anions to cations, so they compare only between sites with like neighbours, and to about 0.03 electron. In our tests an imbalance of under 0.2 electron followed the gradient poorly.", "At Ca and Y, a coarser mesh of k-points may change the gradient by up to a quarter, or by 0.04 × 10²¹ V/m² where it is small."]}, "run_times": {"this_property": ["r²SCAN single point with electric field gradients (9 atoms, 2,299 k-points): 11 s on 16 vCPUs (AMD EPYC).", "r²SCAN single point with electric field gradients (9 atoms, 1,215 k-points): 23 s on 4 vCPUs (AMD EPYC).", "r²SCAN single point (9 atoms, 588 k-points): 23 s on 4 vCPUs (AMD EPYC).", "Together these used 6.0 vCPU-minutes."]}}